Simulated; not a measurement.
{"formula": "SrAgScSe3", "space_group": "P2_1/m", "property": "effective masses", "method": {"name": "r²SCAN without spin–orbit coupling or phonons, as the bare bands' conductivity masses, averaged over each edge's carriers at 300 K", "program": "The DFT code and BoltzTraP2 26.3.1", "known_error": "In our tests against HSE06 with spin–orbit coupling, r²SCAN's mean masses were 8% off for the electrons of 12 semiconductors and 13% off for the holes of nine, which were mostly too light."}, "notes": ["A carrier's mass is the harmonic mean over directions.", "The distance to the next band is the least at one k-point, among the states within 0.1 eV of the edge.", "Coordinates of k are in the reciprocal axes of the conventional cell.", "The remaining notes are on the crystal's structure and ground state.", "r²SCAN puts Cu's and Ag's filled d levels too high, so such a compound's gap is typically 0.6 to 1.1 eV too narrow, and can close."], "structure": {"cell": {"a": 8.125, "b": 4.069, "c": 9.232, "beta": 105.75}, "sites": [["Ag", "2e", 0.0919, 0.25, 0.089], ["Sr", "2e", 0.212, 0.25, 0.7521], ["Sc", "2e", 0.6774, 0.25, 0.6604], ["Se", "2e", 0.1021, 0.25, 0.3728], ["Se", "2e", 0.5551, 0.25, 0.3545], ["Se", "2e", 0.7231, 0.25, 0.9675]], "relaxed_in": "r²SCAN", "starting_structure": "a calculated one from the Alexandria database"}, "values": {"electron_mass_mₑ": 0.59, "electron_masses_by_direction_mₑ": {"along b": 0.42, "at 6° from a": 0.44, "at 6° from the normal to the ab plane": 2.5}, "electron_density_of_states_mass_mₑ": 0.73, "effective_density_of_conduction_states_at_300_K_per_cm3": 1.6e+19, "conduction_bottom_at": "zone-boundary point k = (0, 0, 0.5)", "distance_to_the_next_conduction_band_eV": 0.28, "hole_mass_mₑ": 0.65, "hole_masses_by_direction_mₑ": {"along b": 0.28, "at 11° from the normal to the bc plane": 1.4, "at 11° from c": 3.3}, "hole_density_of_states_mass_mₑ": 0.96, "effective_density_of_valence_states_at_300_K_per_cm3": 2.4e+19, "valence_top_at": "Γ", "distance_to_the_next_valence_band_eV": 0.27}, "ground_state": {"method": "r²SCAN", "program": "dft", "energy_above_hull_meV_per_atom": 18, "magnetic_order": "none"}, "run_times": {"this_property": ["r²SCAN single point with band energies, 6 runs (12 atoms, 80 k-points): from 13 s (bands at 59 k-points) to 21 s (bands at 257 k-points) on 16 vCPUs (AMD EPYC), summing to 1.7 min.", "BoltzTraP2, band interpolation and Boltzmann transport (12 atoms, 5 bands, 691 irreducible k-points): 25 s on 4 vCPUs (AMD EPYC).", "Together these used 29 vCPU-minutes."]}}